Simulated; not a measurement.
{"formula": "MgTaIr2", "space_group": "Pmmm", "property": "plasma frequency and Fermi velocity", "method": {"name": "r²SCAN", "program": "The DFT code and BoltzTraP2 26.3.1", "known_error": "In our tests on 28 metals, its plasma frequencies missed the measured ones by 13% in the median and were mostly too high, most of all in the magnets Fe and FeSn, at 1.7 and 2.6 times the measured."}, "notes": ["BoltzTraP2 interpolated the bands from 1314 irreducible k-points. The sums over the Fermi surface are at 300 K, without spin–orbit coupling. The plasma frequency is Drude's, unscreened. All electrons are taken to have one mean free path λ, which isn't calculated. Correlations that make electrons heavier are left out."], "caution": "The crystal's structure or ground state is in some doubt; see the notes after the results.", "structure": {"cell": {"a": 2.98, "b": 3.459, "c": 6.022}, "sites": [["Mg", "1a", 0, 0, 0], ["Ta", "1c", 0, 0, 0.5], ["Ir", "2t", 0.5, 0.5, 0.2537]], "relaxed_in": "r²SCAN", "starting_structure": "a calculated one from the Alexandria database"}, "values": {"plasma_frequency_eV": 5.58, "rms_fermi_velocity_1e5_m_per_s": 6.26, "resistivity_times_mean_free_path_1e-16_ohm_m2": 11.1, "lowest_plasma_frequency_eV": 2.48, "highest_plasma_frequency_eV": 7.33, "resistivity_times_mean_free_path_along_best_axis_1e-16_ohm_m2": 7.15, "resistivity_times_mean_free_path_along_worst_axis_1e-16_ohm_m2": 59.0}, "ground_state": {"method": "r²SCAN", "program": "dft", "energy_above_hull_meV_per_atom": 52, "magnetic_order": "none"}, "notes_on_the_results": {"notes": ["The plasma frequency is 7.33 eV along b, 5.80 along a and 2.48 along c, with a root mean square of 5.58. On their own k-mesh, these sums have 0.47 states per eV and atom at the Fermi level.", "The resistivity times λ is 7.15 × 10⁻¹⁶ Ω m² along b, 8.79 along a and 59.0 along c, with a harmonic mean of 11.1.", "The remaining notes are on the crystal's structure and ground state.", "The crystal lies 52 meV per atom above another structure of this formula, one from OQMD in space group I4/mmm."]}, "run_times": {"this_property": ["r²SCAN single point with band energies, 4 runs (4 atoms, 700 k-points): from 10 s (bands at 210 k-points) to 12 s (bands at 320 k-points) on 4 vCPUs (Intel Xeon), summing to 44 s.", "r²SCAN single point with band energies (4 atoms, 700 k-points, bands at 1,314 k-points): 7 s on 16 vCPUs (Intel Xeon).", "BoltzTraP2, band interpolation and Boltzmann transport, 3 runs (4 atoms, 5 bands): from 13 s (210 irreducible k-points) to 15 s (1,314 irreducible k-points) on 4 vCPUs (AMD EPYC), summing to 42 s.", "Together these used 7.6 vCPU-minutes."]}}